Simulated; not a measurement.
{"formula": "SrAl2SiS6", "space_group": "C2/c", "property": "surface energy and band edges", "of": {"face": "(0 2 1)", "termination": "Al, with AlS4 at 0.64 Å beneath it as cut"}, "method": {"name": "r²SCAN+rVV10 on a slab, with HSE06 for the band edges that are marked so", "program": "dft", "known_error": "In our tests on ten faces, ionisation energies were on average 0.4 eV off in HSE06 and 0.8 in r²SCAN, and up to 1.1 and 1.7 too low (MgO), and seven faces' affinities 0.3 and 0.4 eV off on average, and up to 0.9 and 1.2; the surface energy is untested."}, "notes": ["The band edges are the crystal's own, and leave out the face's states in the gap.", "The cut breaks 3.6 Al–S (2.27 Å) and 3.6 Sr–S (2.96 to 3.29 Å) bonds per nm², besides 1.8 Sr–S (3.63 Å) contacts, for the two new faces together.", "The slab is bare and stoichiometric. A learned potential (PET-OMat) chose its cut and starting positions, from which r²SCAN+rVV10 relaxed it, with its middle held. A reconstruction may have been missed.", "The remaining notes are on the crystal's structure and ground state.", "The gap in r²SCAN+rVV10 is typically 20 to 30% too narrow, by our tests."], "caution": "Some of these results are doubtful; see the notes after them.", "structure": {"cell": {"a": 12.425, "b": 13.017, "c": 6.716, "beta": 115.27}, "sites": [["Sr", "4e", 0, 0.1463, 0.25], ["Al", "8f", 0.2349, 0.0854, 0.8668], ["Si", "4e", 0, 0.6962, 0.25], ["S", "8f", 0.0745, 0.3837, 0.0545], ["S", "8f", 0.1397, 0.2312, 0.6952], ["S", "8f", 0.1589, 0.0333, 0.0946]], "relaxed_in": "r²SCAN+rVV10", "starting_structure": "a calculated one from the Alexandria database", "slab": {"atoms": 100, "thickness_A": 22.2, "surface_cell": {"a": 9.51, "b": 12.43, "gamma": 110.6}}}, "values": {"surface_energy_J_per_m2": 0.43, "ionisation_energy_eV": 6.53, "electron_affinity_eV": 3.25, "ionisation_energy_hse06_eV": 6.96, "electron_affinity_hse06_eV": 3.01, "gap_at_face_eV": 2.86, "filled_surface_states_above_valence_top_eV": 0.42, "tensile_surface_stress_averaged_over_directions_N_per_m": 0.4, "outer_atoms_move_out_from_slab_middle_A": {"Al": -1.15}}, "ground_state": {"method": "r²SCAN+rVV10", "program": "dft", "energy_above_hull_meV_per_atom": 81, "magnetic_order": "none"}, "notes_on_the_results": {"notes": ["Relaxing forms new Al–S bonds of 2.38 Å in place of severed ones.", "It moves Al atoms by up to 1.2 Å, so the values are of a face that has rearranged, and may no longer end as it was cut."]}, "run_times": {"this_property": ["The learned potential PET-OMat, first guess at the structure, which DFT may not use (20 atoms): 15 s on 4 vCPUs (AMD EPYC).", "The learned potential PET-OMat, screening and relaxations of candidate slabs, 3 runs (at most 128 atoms): from 84 s (1 face) to 8.7 min (14 faces) on 16 vCPUs (Intel Xeon), summing to 12 min.", "r²SCAN+rVV10 relaxation in a fixed cell, 6 runs (cell with vacuum): from 54 s (40 atoms, 6 k-points, 19 steps) to 96 s (80 atoms, 2 k-points, 8 steps) on 16 vCPUs (Intel Xeon), summing to 7.1 min.", "r²SCAN+rVV10 single point, 10 runs: from 7 s (20 atoms, 48 k-points) to 88 s (120 atoms, 6 k-points, cell with vacuum) on 16 vCPUs (Intel Xeon), summing to 7.4 min.", "r²SCAN+rVV10 single point (20 atoms, 3×3×3 k-mesh): 13 s on 4 vCPUs (Intel Xeon).", "r²SCAN+rVV10 single point with band energies, 2 runs (6 k-points, bands at 14 k-points, cell with vacuum): 1.9 min (100 atoms) and 5.6 min (120 atoms) on 16 vCPUs (Intel Xeon).", "r²SCAN+rVV10 single point with band energies, 2 runs (20 atoms, bands at 1 k-point): 11 s (12 k-points) and 14 s (18 k-points) on 4 vCPUs (Intel Xeon).", "HSE06 single point, 3 runs: from 14 s (20 atoms, 12 k-points) to 3.1 min (80 atoms, 2 k-points, cell with vacuum) on 16 vCPUs (Intel Xeon), summing to 4.6 min.", "Together these used 10 vCPU-hours.", "These runs were for 4 cuts of its faces together."]}}